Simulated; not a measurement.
{"formula": "CeC2", "space_group": "I4/mmm", "property": "relaxed structure and ground state", "method": {"name": "rVV10", "program": "VASP 6.6.1", "in_general": "The crystal is relaxed with density functional theory in VASP, a plane-wave PAW code, using rVV10, a nonlocal van der Waals functional, with spin. DFT starts from a learned potential's guess (PET-MAD or PET-OMat) where that lies near the starting structure, and from the starting structure too where the guess goes far. A few collinear magnetic orders are tried wherever a moment survives, and the relaxation keeps the starting symmetry unless such an order lowers it. All this is at 0 K, for perfectly ordered crystals, without zero-point energy, spin–orbit coupling or a Hubbard U. VASP gives the energies, forces and stresses, and our own optimiser moves the atoms and the cell, with the stress corrected for the finite cutoff."}, "notes": ["Ce's 4f electrons are in the valence. Functionals often place such levels poorly, and we haven't tested rVV10 on them."], "structure": {"cell": {"a": 3.814, "c": 6.37}, "sites": [["Ce", "2a", 0, 0, 0], ["C", "4e", 0, 0, 0.3975]], "relaxed_in": "rVV10", "starting_structure": "a measured one from the Crystallography Open Database", "before_relaxation": {"space_group": "I4/mmm", "cell": {"a": 3.875, "c": 6.477}, "sites": [["Ce", "2a", 0, 0, 0], ["C", "4e", 0, 0, 0.4011]]}}, "values": {"volume_Å3_per_atom": 15.44, "density_g_per_cm3": 5.88, "formation_energy_eV_per_atom": -0.236, "band_gap_eV": 0.0, "magnetic_order": "none"}, "measured": ["Measured at an unlisted temperature: a = 3.875 Å and c = 6.477 Å (Atoji, Journal of Chemical Physics 46, 1891, 1967; COD 1528322). The relaxed volume is 4.7% smaller. In the measured cell, the relaxed fractional coordinates put every atom within 0.03 Å of its measured place."], "notes_on_the_results": {"notes": ["Relaxed CeC₂: space group I4/mmm, 3 atoms in the primitive cell, 15.44 Å³ per atom, 5.88 g/cm³", "Neighbours: Ce has 10 C (2 at 2.53 and 8 at 2.77 Å) and 4 Ce at 3.81 Å. C has 1 C at 1.31 Å and 5 Ce (1 at 2.53 and 4 at 2.77 Å).", "Formation energy: −0.236 eV per atom, from fcc Ce (space group Fm-3m) and graphite (space group P6_3/mmc).", "Magnetism: no moments. No lower state came from starting with parallel spins. The first, coarse run had moments, which died in the relaxation.", "Band gap (rVV10): none, so it is a metal. The density of states at the Fermi level, averaged over about 0.1 eV, is 1.47 per eV per atom."]}, "run_times": {"this_calculation": ["VASP, rVV10 single point, 3 runs (3 atoms, light settings): from 22 s (576 k-points) to 34 s (576 k-points, spin-polarised) on 16 vCPUs, summing to 85 s.", "The learned potential PET-OMat, finite-difference Hessian to precondition DFT's relaxation, 3 runs (3 atoms): 10 to 12 s each on 4 vCPUs (AMD EPYC), summing to 34 s.", "VASP, rVV10 relaxation, 3 runs (3 atoms): from 74 s (432 k-points, spin-polarised, 4 steps) to 1.7 min (2,400 k-points, 3 steps) on 16 vCPUs, summing to 4.5 min.", "VASP, rVV10 single point with band energies (3 atoms, 10×10×10 k-mesh, bands at 219 k-points): 39 s on 16 vCPUs (AMD EPYC).", "Together these used 1.8 vCPU-hours."]}}